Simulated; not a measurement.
{"formula": "C13H16F3NO", "space_group": "P-1", "property": "band gap under pressure", "method": {"name": "r²SCAN+rVV10, from cells of slightly less and more volume with the shape and atoms relaxed, at 0 K", "program": "dft", "known_error": "In our tests of r²SCAN on nine mostly stiff crystals without moments, the gap's dE/d ln V was on average 1.0 eV from the measured one and its dE/dP 7 meV per GPa, though a soft crystal's error per GPa can be many times that."}, "notes": ["Its molecules, chains or layers are only weakly bound to one another, so the modulus, and any slope per GPa, is rough.", "The remaining notes are on the crystal's structure and ground state.", "In a crystal of molecules, the gap in r²SCAN+rVV10 was typically 35 to 45% narrower than by G₀W₀ in our tests."], "structure": {"cell": {"a": 4.705, "b": 11.365, "c": 12.528, "alpha": 101.86, "beta": 99.71, "gamma": 102.66}, "sites": [["C", "2i", 0.0865, 0.3963, 0.1921], ["C", "2i", 0.1046, 0.6892, 0.5303], ["C", "2i", 0.1334, 0.8574, 0.424], ["C", "2i", 0.1673, 0.3199, 0.0949], ["C", "2i", 0.1704, 0.0287, 0.3221], ["C", "2i", 0.1919, 0.1991, 0.0941], ["C", "2i", 0.1896, 0.7315, 0.4296], ["C", "2i", 0.2367, 0.3727, 0.0087], ["C", "2i", 0.2391, 0.905, 0.3286], ["C", "2i", 0.2895, 0.134, 0.0067], ["C", "2i", 0.2879, 0.0803, 0.2317], ["C", "2i", 0.3368, 0.3077, 0.9226], ["C", "2i", 0.3646, 0.1884, 0.9222], ["H", "2i", 0.0688, 0.9792, 0.6894], ["H", "2i", 0.0821, 0.8556, 0.7997], ["H", "2i", 0.1063, 0.1498, 0.5847], ["H", "2i", 0.1358, 0.327, 0.4746], ["H", "2i", 0.0657, 0.6618, 0.3523], ["H", "2i", 0.1632, 0.6027, 0.5367], ["H", "2i", 0.2188, 0.7595, 0.6082], ["H", "2i", 0.1338, 0.8356, 0.2491], ["H", "2i", 0.2445, 0.9263, 0.5037], ["H", "2i", 0.2165, 0.4659, 0.0099], ["H", "2i", 0.2791, 0.0988, 0.4013], ["H", "2i", 0.3047, 0.0402, 0.0053], ["H", "2i", 0.3914, 0.35, 0.8561], ["H", "2i", 0.4406, 0.1355, 0.8557], ["H", "2i", 0.4265, 0.737, 0.4321], ["H", "2i", 0.4801, 0.9161, 0.3393], ["O", "2i", 0.4733, 0.9319, 0.7906], ["N", "2i", 0.1192, 0.144, 0.1804], ["F", "2i", 0.0535, 0.5064, 0.1746], ["F", "2i", 0.1719, 0.6611, 0.7859], ["F", "2i", 0.2982, 0.4234, 0.2873]], "relaxed_in": "r²SCAN+rVV10", "starting_structure": "a measured one from the Crystallography Open Database"}, "values": {"gap_slope_with_pressure_meV_per_GPa": -165, "gap_slope_with_log_volume_eV": 1.43, "least_direct_gap_slope_with_log_volume_eV": 1.43, "hydrostatic_bulk_modulus_GPa": 8.7}, "ground_state": {"method": "r²SCAN+rVV10", "program": "dft", "energy_above_hull_meV_per_atom": 184, "band_gap_eV": 4.12, "magnetic_order": "none"}, "notes_on_the_results": {"notes": ["With 2% less and more volume (steps of 0.02 in ln V), and the shape and atoms relaxed, the pressure changes by +0.18 and −0.16 GPa, which is a bulk modulus of 8.7 GPa. Each 1% of volume changes a by 0.28%, b by 0.29% and c by 0.16%, and the angles too.", "The r²SCAN+rVV10 gap changes by −29 meV when squeezed and by +29 meV when stretched, so dE/d ln V is 1.43 eV and dE/dP is −165.0 meV per GPa.", "The gap stays direct, so the least direct gap has nearly the same slope.", "The remaining notes are on the crystal's structure and ground state.", "Its volume ends 6% smaller than in the measured structure from which it began. The calculation leaves out thermal and zero-point expansion."]}, "run_times": {"this_property": ["r²SCAN+rVV10 relaxation in a fixed cell, 11 runs (68 atoms, 80 k-points): from 39 s (1 step) to 4.3 min (10 steps) on 16 vCPUs (Intel Xeon), summing to 29 min.", "r²SCAN+rVV10 single point with band energies, 3 runs (68 atoms, 16 k-points): from 21 s (bands at 49 k-points) to 32 s (bands at 32 k-points) on 16 vCPUs (Intel Xeon), summing to 74 s.", "Together these used 8.1 vCPU-hours."]}}